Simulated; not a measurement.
{"formula": "KCdCrF6", "space_group": "P-31c", "property": "band gap", "method": {"name": "HSE06, without phonons or spin–orbit coupling", "program": "dft", "known_error": "In our tests on 44 magnetic insulators of 3d metals, HSE06 missed the measured gap, mostly an edge of absorption, by 0.7 eV on average, and was usually too wide."}, "notes": ["The least direct gap is taken within one spin.", "HSE06's band edges were sought on its k-mesh, at points where the ground state's bands lie at or near their edges, and where its own levels pointed to a narrower gap. So a place that symmetry doesn't fix is usually taken from those bands, and is only rough.", "Excitations within a partly filled d shell can absorb light far below this gap.", "Coordinates of k are in the reciprocal axes of the conventional cell.", "The remaining notes are on the crystal's structure and ground state.", "r²SCAN+U can choose the wrong magnetic order, or give one to a crystal that really has none."], "caution": "The crystal's structure or ground state is in some doubt; see the notes after the results.", "values": {"band_gap_eV": 5.63, "gap_type": "between opposite spins", "valence_top_at": "near k = (0.46, 0.04, 0.25)", "conduction_bottom_at": "Γ", "least_direct_gap_eV": 5.71, "least_direct_gap_at": "Γ", "sizes_of_the_largest_moments_within_atomic_spheres_μB": {"Cr": 2.44}}, "structure": {"cell": {"a": 5.608, "c": 10.87}, "sites": [["K", "2b", 0, 0, 0], ["Cd", "2c", "1/3", "2/3", 0.25], ["Cr", "2d", "2/3", "1/3", 0.25], ["F", "12i", 0.0422, 0.3916, 0.651]], "relaxed_in": "r²SCAN+U (U = 1 eV on Cr)", "starting_structure": "a calculated one from the Alexandria database"}, "ground_state": {"method": "r²SCAN+U", "program": "dft", "energy_above_hull_meV_per_atom": 24, "band_gap_eV": 4.11, "magnetic_order": "ferromagnetic", "kind_of_order_is_decided_in_this_method": false}, "notes_on_the_results": {"notes": ["The valence top is in the majority spin, and the conduction bottom in the other.", "The remaining notes are on the crystal's structure and ground state.", "The magnetic order is undecided, since the lowest states are too close to rank with confidence."]}, "run_times": {"this_property": ["HSE06 single point with band energies (18 atoms, 32 k-points, bands at 3 k-points, spin-polarised): 2.6 min on 16 vCPUs (Intel Xeon)."]}}